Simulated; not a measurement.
{"formula": "Fe5Sb4", "space_group": "Imm2", "property": "relaxed structure and formation energy", "method": {"name": "r²SCAN", "program": "dft", "known_error": "On magnetic metals in our tests, it missed measured formation enthalpies by 0.08 eV per atom and volumes by 2% on average. Its competing phases and elements may have used any of our builds. Put on one zero, their energies agreed within 0.13 meV per atom in nine of ten, but about one magnetic run in fifty ended in another state."}, "notes": ["A learned potential took the relaxation's first steps, and DFT finished it. No distortion of lower symmetry was looked for, except any that an order of spins or orbitals brings, so the crystal may be unstable against one.", "The values with spin–orbit coupling rest on a further run, with no atom moved and the spins started along c. All the others leave it out.", "The hull is built from a list of measured and predicted phases of these elements, in the same method. Most of those were relaxed by a learned potential and then loosely by DFT, which in a few left the potential's cell as it was.", "In our tests the cohesive energies of 22 transition metals missed by 0.4 eV per atom on average, and a compound carries its elements' errors in proportion.", "The states at the Fermi level are averaged over about 0.1 eV.", "A label such as Fe1 counts that element's sites, in the structure's order.", "Our list of phases has no other structure of this formula, so none was compared.", "The relaxed crystal is itself among the listed phases, one from the Materials Project.", "r²SCAN puts the magnetic metals Cr, Fe and Co too low in energy beside many of their compounds, so one that has been made can seem unstable, most of all where that element is among its competing phases. In our tests, the formation energies of CoSb, Co₂P, Zr₂Co, HfCo₂, FeGe, FeSi and Cr₃Si lay about 0.1 to 0.2 eV per atom above measured ones, but those of Pt's alloys with Cr or Fe (CrPt₃, FePt, FePt₃ and Fe₃Pt) lay about as far below.", "r²SCAN can give a metal moments that are too large, or that the real one lacks, and can choose the wrong order."], "values": {"formation_energy_eV_per_atom": 0.113, "energy_above_hull_meV_per_atom": 113, "cohesive_energy_eV_per_atom": 3.61, "band_gap_eV": 0.0, "states_at_fermi_level_per_eV_per_atom": 0.35, "unenhanced_sommerfeld_coefficient_mJ_per_K2_per_mol_of_atoms": 0.81, "density_g_per_cm3": 8.13, "volume_Å3_per_atom": 17.38, "magnetic_order": "ferromagnetic", "kind_of_order_is_decided_in_this_method": true, "net_moment_μB_per_formula_unit": 11.92, "formation_energy_with_spin_orbit_eV_per_atom": 0.116, "band_gap_with_spin_orbit_eV": 0.0, "states_at_fermi_level_with_spin_orbit_per_eV_per_atom": 0.4, "dimensions_of_bonding": 3, "is_polar": true, "nearest_neighbours_Å": {"Fe–Fe": 2.46, "Fe–Sb": 2.55}, "neighbours": {"Fe1": "5 Sb (1 at 2.55, 2 at 2.58 and 2 at 2.67 Å) and 6 Fe (4 at 2.65 and 2 at 2.80 Å)", "Fe2": "3 Fe (1 at 2.58, 1 at 2.62 and 1 at 2.80 Å) and 6 Sb at 2.64 to 2.73 Å", "Fe3": "4 Fe (1 at 2.46, 1 at 2.58 and 2 at 2.65 Å) and 6 Sb at 2.77 to 2.88 Å", "Sb1": "7 Fe (1 at 2.55, 2 at 2.66 and 4 at 2.83 Å)", "Sb2": "8 Fe (2 at 2.58, 4 at 2.64 and 2 at 2.88 Å)", "Sb3": "7 Fe at 2.67 to 2.79 Å"}, "shortest_distances_of_other_pairs_Å": {"Sb–Sb": 3.32}, "lowest_mixture_of_other_formulas": [{"formula": "Fe", "share_of_atoms": 0.556}, {"formula": "Sb", "share_of_atoms": 0.444}], "energy_above_that_mixture_meV_per_atom": 113}, "structure": {"cell": {"a": 4.17, "b": 10.227, "c": 7.336}, "sites": [["Fe", "2a", 0, 0, 0], ["Fe", "4d", 0, 0.1283, 0.3369], ["Fe", "4d", 0, 0.3799, 0.3532], ["Sb", "2a", 0, 0, 0.652], ["Sb", "2b", 0, 0.5, 0.7082], ["Sb", "4d", 0, 0.2605, 0.0136]], "relaxed_in": "r²SCAN", "before_relaxation": {"source": "a calculated one from the Materials Project", "space_group": "Imm2", "cell": {"a": 4.114, "b": 10.169, "c": 7.167}, "sites": [["Fe", "2a", 0, 0, 0], ["Fe", "4d", 0, 0.1291, 0.3377], ["Fe", "4d", 0, 0.38, 0.3418], ["Sb", "2a", 0, 0, 0.6474], ["Sb", "2b", 0, 0.5, 0.7057], ["Sb", "4d", 0, 0.2568, 0.0083]]}}, "notes_on_the_results": {"notes": ["The formation energy is relative to ferromagnetic bcc Fe and rhombohedral Sb."]}, "run_times": {"relaxation_and_ground_state": ["The learned potential PET-OMat, first guess at the structure, which DFT may not use (9 atoms): 10 s on 4 vCPUs (AMD EPYC).", "r²SCAN single point, 22 runs: from 12 s (9 atoms, 72 k-points, spin-polarised) to 4.6 min (9 atoms, 640 k-points, spin-polarised) on 4 vCPUs, summing to 25 min.", "r²SCAN single point, 13 runs (spin-polarised): from 15 s (9 atoms, 288 k-points, light settings) to 61 s (18 atoms, 320 k-points) on 16 vCPUs, summing to 6.2 min.", "r²SCAN relaxation, 6 runs (spin-polarised): from 68 s (9 atoms, 288 k-points, 7 steps) to 3.5 min (9 atoms, 288 k-points, 9 steps) on 4 vCPUs, summing to 14 min.", "r²SCAN relaxation, 3 runs (spin-polarised): from 61 s (36 atoms, 72 k-points, 8 steps) to 2.0 min (18 atoms, 144 k-points, 6 steps) on 16 vCPUs, summing to 4.2 min.", "r²SCAN single point with band energies (9 atoms, 640 k-points, bands at 244 k-points, spin-polarised): 2.3 min on 4 vCPUs (Intel Xeon 6975P-C).", "r²SCAN single point with density of states (9 atoms, 135 k-points, 1,080-point k-mesh for the density of states, spin-polarised): 1.9 min on 4 vCPUs (Intel Xeon Platinum 8375C).", "r²SCAN+SOC single point with density of states (9 atoms, 135 k-points, 1,080-point k-mesh for the density of states): 4.2 min on 4 vCPUs (AMD EPYC).", "Together these used 6.0 vCPU-hours."]}}